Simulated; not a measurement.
{"material": "amorphous Ba₂La₂O₅ on GaN", "family": "amorphous insulators on GaN and silicon carbide", "design": {"channel": "GaN", "host": "Ba", "guest": "La", "share": 0.5, "nitrogen": 0}, "what": "one cell of amorphous Ba₂La₂O₅", "formula": "Ba20La20O50", "method": "Quenched from the melt with the learned potential PET-MAD, which also gave the vibrations, and relaxed with its cell in r²SCAN (our DFT code). The gap with vibrations is from one snapshot, so its difference from the gap at rest is noisy. A gap is at Γ. It passes over one filled level for every 20 anions, and up to as many empty ones that are spread over fewer than ten atoms. The optical permittivity is from r²SCAN in VASP.", "check_against_measurements": {"summary": "Barriers for holes were compared with 18 photoemission values from three groups, mostly of simple oxides on GaN. A change of insulator within one group's values was 0.63 eV off, against 1.03 eV for predicting no change, but among the metal oxides alone it was hardly better than predicting no change. Barriers for electrons failed the same check (1.6 eV off, no better than no change), and oxynitrides, the interface's own dipole and the other properties are unchecked.", "properties": {"barrier for holes": {"bar": "missed, with an error in a change of 0.63 eV, where 0.5 was allowed and predicting no change gives 1.03", "least_change_taken_as_resolved": "0.65 eV"}}, "failed": {"barrier for electrons": "an error in a change of 1.63 eV, against a bar of 0.50 and 1.60 for predicting no change"}}, "known_limit": "Against 12 measured cases on GaN and SiC, ten of this method's conduction edges were within about 0.8 eV, as often high as low. MgO's was about 3 eV too low, and that of an oxide of Al and Ti 1.5 eV too high. So a change in the barrier for electrons between insulators was no better than predicting none.", "caveats": ["By our own rule, a cell is partly crystallised if its cations' strongest Bragg peak is over half a perfect crystal's. Glassy ones have 0.15 to 0.4 of it, and some lie between.", "The hybrid's gaps of these glasses can miss those of real films by about 2 eV either way. Silica's is 9.9 eV against a measured 8.9 (Afanas'ev and Stesmans, 2000), and MgO's barriers on GaN are 2.3 eV for holes and 0.1 for electrons, against a measured 1.2 and 2.8 (Supardan and colleagues, 2019)."], "quench_ps": 13.8, "partly_crystallised": false, "density_g_cm3": 5.013, "optical_permittivity_zz": 3.473, "gap_ev": {"r2scan": 2.522, "hse06": 3.378, "dielectric_dependent_pbe0": 4.393, "dielectric_dependent_pbe0_with_vibrations": 4.203}, "cations": {"Ba": {"anions_around": 5.15, "median_bond_angstrom": 2.69}, "La": {"anions_around": 5.35, "median_bond_angstrom": 2.398}}, "largest_force_left_ev_angstrom": 0.044, "structure_from_learned_potential": {"lattice_angstrom": [[12.883, 0.0, 0.0], [0.0, 12.883, 0.0], [0.0, 0.0, 12.883]], "sites_fractional": [["Ba", 0.9653, 0.3353, 0.602], ["Ba", 0.9706, 0.3149, 0.0891], ["O", 0.3894, 0.4218, 0.2158], ["O", 0.6631, 0.3887, 0.8888], ["Ba", 0.2186, 0.164, 0.5808], ["O", 0.7284, 0.5355, 0.4238], ["La", 0.0945, 0.3032, 0.3436], ["O", 0.7641, 0.2902, 0.4873], ["Ba", 0.9371, 0.8701, 0.93], ["La", 0.7237, 0.4188, 0.0615], ["O", 0.0449, 0.1775, 0.4712], ["O", 0.1994, 0.5434, 0.7359], ["Ba", 0.2803, 0.4808, 0.5498], ["La", 0.9937, 0.8624, 0.5219], ["O", 0.6167, 0.7385, 0.2669], ["O", 0.2589, 0.5018, 0.0161], ["O", 0.0801, 0.6772, 0.8952], ["Ba", 0.0513, 0.6167, 0.3807], ["O", 0.8757, 0.7288, 0.1497], ["O", 0.0849, 0.4371, 0.2086], ["La", 0.8315, 0.3886, 0.3504], ["O", 0.9117, 0.2385, 0.2774], ["O", 0.0892, 0.8202, 0.3761], ["O", 0.1906, 0.1664, 0.2647], ["O", 0.8215, 0.0095, 0.8293], ["O", 0.2458, 0.319, 0.444], ["O", 0.1581, 0.9604, 0.5324], ["O", 0.857, 0.7402, 0.4156], ["La", 0.6221, 0.4323, 0.5406], ["O", 0.9488, 0.9719, 0.0959], ["Ba", 0.258, 0.7759, 0.4869], ["La", 0.4329, 0.4513, 0.0436], ["La", 0.2701, 0.6207, 0.8842], ["Ba", 0.097, 0.3999, 0.8496], ["O", 0.0894, 0.2341, 0.9524], ["Ba", 0.7228, 0.1844, 0.8709], ["O", 0.4477, 0.5623, 0.867], ["O", 0.8636, 0.2889, 0.7758], ["O", 0.8497, 0.9803, 0.5561], ["La", 0.2362, 0.5314, 0.207], ["O", 0.2567, 0.5884, 0.3831], ["Ba", 0.0035, 0.1275, 0.8002], ["La", 0.4264, 0.9865, 0.6181], ["O", 0.6774, 0.5261, 0.6784], ["O", 0.6766, 0.7681, 0.5971], ["O", 0.9605, 0.9911, 0.3446], ["La", 0.872, 0.119, 0.4379], ["Ba", 0.2955, 0.1941, 0.8823], ["O", 0.2901, 0.0224, 0.9763], ["O", 0.167, 0.9285, 0.2032], ["O", 0.7701, 0.2431, 0.055], ["O", 0.7179, 0.0621, 0.359], ["O", 0.0965, 0.703, 0.5593], ["La", 0.7568, 0.9172, 0.6904], ["O", 0.408, 0.0966, 0.4749], ["Ba", 0.1291, 0.0743, 0.0758], ["La", 0.2573, 0.9203, 0.845], ["O", 0.5483, 0.3095, 0.6461], ["Ba", 0.6879, 0.8781, 0.4162], ["Ba", 0.3653, 0.2332, 0.3197], ["La", 0.5181, 0.4089, 0.7927], ["Ba", 0.5413, 0.7209, 0.083], ["O", 0.438, 0.3199, 0.9228], ["O", 0.1307, 0.693, 0.171], ["La", 0.7681, 0.6495, 0.2694], ["O", 0.6065, 0.0053, 0.6325], ["O", 0.925, 0.5252, 0.6796], ["O", 0.0912, 0.9648, 0.8728], ["La", 0.0451, 0.6531, 0.7198], ["O", 0.9811, 0.4315, 0.4301], ["Ba", 0.4766, 0.5824, 0.3256], ["O", 0.9003, 0.7755, 0.6721], ["La", 0.1389, 0.0182, 0.3629], ["O", 0.3782, 0.6762, 0.1754], ["O", 0.5883, 0.5372, 0.104], ["O", 0.8223, 0.4865, 0.1962], ["O", 0.475, 0.5375, 0.5337], ["La", 0.2597, 0.8012, 0.1233], ["Ba", 0.5156, 0.6786, 0.6766], ["La", 0.9929, 0.849, 0.2238], ["Ba", 0.992, 0.5963, 0.0628], ["O", 0.3153, 0.7816, 0.9534], ["Ba", 0.6039, 0.1581, 0.5117], ["O", 0.3218, 0.0612, 0.7395], ["O", 0.8802, 0.4589, 0.965], ["O", 0.3819, 0.8186, 0.6421], ["La", 0.8085, 0.4542, 0.8], ["Ba", 0.8079, 0.0892, 0.1767], ["O", 0.1235, 0.2723, 0.7137], ["La", 0.8015, 0.6479, 0.5713]]}, "structure_after_r2scan": {"lattice_angstrom": [[12.755, 0.159, -0.371], [0.159, 12.9, -0.383], [-0.371, -0.383, 12.756]], "sites_fractional": [["Ba", 0.9962, 0.3438, 0.6034], ["Ba", 0.9637, 0.304, 0.0871], ["O", 0.3912, 0.4086, 0.2306], ["O", 0.6666, 0.389, 0.8619], ["Ba", 0.2333, 0.1661, 0.5869], ["O", 0.7069, 0.5401, 0.4085], ["La", 0.0888, 0.3, 0.3435], ["O", 0.7409, 0.3033, 0.4746], ["Ba", 0.9549, 0.8685, 0.9191], ["La", 0.7222, 0.4133, 0.0424], ["O", 0.0443, 0.1795, 0.4711], ["O", 0.2037, 0.5477, 0.7401], ["Ba", 0.2779, 0.499, 0.5469], ["La", 0.9849, 0.8618, 0.516], ["O", 0.5995, 0.7466, 0.2572], ["O", 0.2518, 0.4733, 0.0079], ["O", 0.076, 0.6688, 0.9004], ["Ba", 0.0423, 0.6148, 0.3704], ["O", 0.8633, 0.7236, 0.1499], ["O", 0.081, 0.4314, 0.2102], ["La", 0.8198, 0.3893, 0.345], ["O", 0.9055, 0.234, 0.2772], ["O", 0.0854, 0.8159, 0.3749], ["O", 0.1926, 0.1613, 0.2738], ["O", 0.8433, 0.0124, 0.8294], ["O", 0.2415, 0.3254, 0.4527], ["O", 0.1487, 0.9638, 0.5392], ["O", 0.8494, 0.7367, 0.4122], ["La", 0.6097, 0.4409, 0.5308], ["O", 0.953, 0.9688, 0.0939], ["Ba", 0.2542, 0.7844, 0.5025], ["La", 0.4356, 0.4482, 0.0619], ["La", 0.2656, 0.615, 0.9031], ["Ba", 0.1009, 0.3975, 0.8708], ["O", 0.0896, 0.2254, 0.958], ["Ba", 0.7224, 0.1776, 0.8431], ["O", 0.4514, 0.5628, 0.897], ["O", 0.8717, 0.2787, 0.7437], ["O", 0.8357, 0.987, 0.5479], ["La", 0.2335, 0.5176, 0.2075], ["O", 0.2564, 0.5993, 0.3762], ["Ba", 0.0175, 0.121, 0.7909], ["La", 0.4477, 0.9911, 0.6435], ["O", 0.6799, 0.5409, 0.6669], ["O", 0.6639, 0.7834, 0.5917], ["O", 0.9514, 0.9871, 0.3462], ["La", 0.8649, 0.1241, 0.4339], ["Ba", 0.3013, 0.2018, 0.8971], ["O", 0.3118, 0.0347, 0.9848], ["O", 0.1683, 0.9215, 0.2092], ["O", 0.7631, 0.24, 0.0446], ["O", 0.7121, 0.0662, 0.3453], ["O", 0.0982, 0.7016, 0.5588], ["La", 0.7637, 0.9231, 0.6872], ["O", 0.4181, 0.0873, 0.4957], ["Ba", 0.1422, 0.0667, 0.0777], ["La", 0.2817, 0.9205, 0.8529], ["O", 0.5325, 0.3245, 0.6296], ["Ba", 0.6859, 0.8834, 0.3974], ["Ba", 0.3666, 0.2322, 0.3335], ["La", 0.5041, 0.4115, 0.7932], ["Ba", 0.5239, 0.7079, 0.0552], ["O", 0.4583, 0.3232, 0.928], ["O", 0.1292, 0.6848, 0.1649], ["La", 0.7487, 0.6427, 0.2522], ["O", 0.6209, 0.0445, 0.6876], ["O", 0.9218, 0.5331, 0.6733], ["O", 0.1095, 0.9574, 0.8724], ["La", 0.0463, 0.6544, 0.7178], ["O", 0.9745, 0.4326, 0.4287], ["Ba", 0.4808, 0.5947, 0.3268], ["O", 0.8997, 0.782, 0.6673], ["La", 0.1319, 0.0189, 0.3703], ["O", 0.3744, 0.6357, 0.1492], ["O", 0.5981, 0.534, 0.1186], ["O", 0.826, 0.4814, 0.188], ["O", 0.4668, 0.5606, 0.536], ["La", 0.262, 0.7865, 0.1414], ["Ba", 0.522, 0.6871, 0.6844], ["La", 0.9887, 0.8459, 0.2169], ["Ba", 0.9791, 0.5905, 0.0596], ["O", 0.324, 0.7811, 0.9711], ["Ba", 0.6093, 0.1607, 0.527], ["O", 0.3343, 0.0676, 0.7496], ["O", 0.8811, 0.4452, 0.9516], ["O", 0.3828, 0.8339, 0.6822], ["La", 0.8103, 0.4425, 0.7782], ["Ba", 0.8015, 0.0866, 0.1635], ["O", 0.1474, 0.2694, 0.7308], ["La", 0.7931, 0.6525, 0.5631]]}, "run_times": ["r²SCAN and HSE06 on the channel's crystal in our DFT code (4 atoms): 11 s on 16 vCPUs (Intel Xeon).", "melt, quench and vibrations of the glass with PET-MAD, 6 runs (90 atoms): 2,168 to 2,321 s each on 4 vCPUs (AMD EPYC).", "r²SCAN relaxation of the glass in our DFT code, 6 runs (90 atoms): 273 to 904 s each on 16 vCPUs (AMD EPYC, Intel Xeon).", "levels of the glass in our DFT code, once with HSE06 and twice with dielectric-dependent PBE0, 6 runs (90 atoms): 292 to 607 s each on 16 vCPUs (AMD EPYC, Intel Xeon).", "melt and quench of the insulator on the channel with PET-MAD, 10 runs (267 atoms): 807 to 1,455 s each on 16 vCPUs (AMD EPYC).", "r²SCAN relaxation of the stack in our DFT code, 10 runs (357 atoms): 957 to 1,558 s each on 16 vCPUs (Intel Xeon)."]}